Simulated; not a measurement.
{"formula": "Ti3Pt4Al", "space_group": "Pmma", "property": "electric field gradients and quadrupole couplings", "method": {"name": "r²SCAN", "program": "dft", "known_error": "These runs use the DFT code's usual PAW data, as the ground state did."}, "notes": ["The gradients are for atoms at rest. Vzz is the tensor's principal value of largest size. A coupling is the size of eQVzz/h, for the isotope's tabulated quadrupole moment Q (Stone, IAEA, INDC(NDS)-0833, 2021). A site's number counts its element's sites in the structure's order.", "Spin–orbit coupling is left out, which can move the gradients at and beside Pt. In our tests it moved some heavy elements' by next to nothing, and Bi's in Bi₂Se₃ by over half.", "The gradients are those of the magnetic state, whose order, uneven filling of the orbitals or slight distortion can give a site a gradient or an asymmetry that the structure's symmetry forbids. Where it makes a site's atoms differ, the largest is given. An NQR line leaves out the hyperfine field of that order, which would split it.", "The remaining notes are on the crystal's structure and ground state.", "r²SCAN can give a metal moments that are too large, or that the real one lacks, and can choose the wrong order."], "caution": "Some of these results are doubtful; see the notes after them.", "values": {"sites": {"Ti1": {"Vzz_1e21_V_per_m2": -2.21, "asymmetry": 0.36, "isotope": "49Ti", "quadrupole_coupling_size_MHz": 13.2, "highest_NQR_line_MHz": 2.79}, "Ti2": {"Vzz_1e21_V_per_m2": -1.1, "asymmetry": 0.65, "isotope": "49Ti", "quadrupole_coupling_size_MHz": 6.55, "highest_NQR_line_MHz": 1.34}, "Ti3": {"Vzz_1e21_V_per_m2": -1.89, "asymmetry": 0.25, "isotope": "49Ti", "quadrupole_coupling_size_MHz": 11.3, "highest_NQR_line_MHz": 2.41}, "Pt1": {"Vzz_1e21_V_per_m2": 5.16, "asymmetry": 0.74, "Vzz_axis": "at 66° to its shortest bond (to Ti)"}, "Pt2": {"Vzz_1e21_V_per_m2": -4.73, "asymmetry": 0.82, "Vzz_axis": "at 67° to its shortest bond (to Al)"}, "Al": {"Vzz_1e21_V_per_m2": -0.58, "asymmetry": 0.92, "isotope": "27Al", "quadrupole_coupling_size_MHz": 2.06, "highest_NQR_line_MHz": 0.552}}}, "structure": {"cell": {"a": 9.112, "b": 5.589, "c": 4.78}, "sites": [["Ti", "2a", 0, 0, 0], ["Ti", "2e", 0.25, 0, 0.3859], ["Ti", "2f", 0.25, 0.5, 0.3854], ["Pt", "4h", 0, 0.2513, 0.5], ["Pt", "4k", 0.25, 0.2516, 0.8794], ["Al", "2b", 0, 0.5, 0]], "relaxed_in": "r²SCAN", "starting_structure": "a calculated one from the Alexandria database"}, "ground_state": {"method": "r²SCAN", "program": "dft", "energy_above_hull_meV_per_atom": 46, "magnetic_order": "antiferromagnetic"}, "notes_on_the_results": {"notes": ["By Löwdin's projections in the DFT code, Pt1's d orbitals hold 8.94 electrons, and dxy + dx²−y² − (dxz + dyz)/2 − dz² is −0.05, with z along the axis of Vzz; Pt2's d orbitals hold 8.94 electrons, and dxy + dx²−y² − (dxz + dyz)/2 − dz² is +0.03, with z along the axis of Vzz. These counts move charge from anions to cations, so they compare only between sites with like neighbours, and to about 0.03 electron. A positive imbalance makes Vzz more positive, but uneven p orbitals, which aren't counted, often outweigh it.", "The gradient at Pt1 and Pt2 is what is left of large parts that cancel.", "At Ti1, Ti2, Ti3 and Al, a coarser mesh of k-points may change the gradient by up to a quarter, or by 0.04 × 10²¹ V/m² where it is small.", "We haven't compared a gradient at Pt1 and Pt2 with measurement, so the known error doesn't cover it.", "Where the asymmetry is near 1, Vzz's sign and axis say little."]}, "run_times": {"this_property": ["r²SCAN single point with electric field gradients (32 atoms, 240 k-points, spin-polarised): 1.9 min on 16 vCPUs (Intel Xeon).", "r²SCAN single point with electric field gradients on a coarser k-mesh as a check (32 atoms, 128 k-points, spin-polarised): 3.8 min on 16 vCPUs (Intel Xeon).", "r²SCAN single point (32 atoms, 192 k-points, spin-polarised): 90 s on 16 vCPUs (AMD EPYC).", "Together these used 1.9 vCPU-hours."]}}